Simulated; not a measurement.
{"formula": "CsGeSbTe3", "space_group": "P2_1/m", "property": "orbital make-up of the electronic states", "method": {"name": "r²SCAN+rVV10, with Löwdin's projections of the states", "program": "our DFT code", "known_error": "In our tests on 61 crystals, our DFT code and VASP agreed within 0.05 eV on a centre and 1 point on a share nine times in ten, but another choice of orbitals often changes a share by 10 to 60% of itself, and typically moves a centre by 0.1 eV, or by 0.3 for an early metal's d and 0.7 for a metal's p."}, "notes": ["Our DFT code projects the states on free atoms' orbitals, made orthogonal by Löwdin's method, and our own script averages over energy, so counts and shares are approximate.", "A shell's centre is the mean energy of the middle 80% of its filled states, over all its element's atoms, and its marks are the means around their 10% and 90% points. Its count includes its share of the bonds, so a formally empty shell has one too.", "Energies are from the valence-band top, and states are counted down to −17 eV. A shell may have gaps between its marks, so its centre is a mean and needn't be a level. Weight in a distant band can pull a mark far out, and the centre too.", "The shares of the highest filled and the lowest empty state are means over any states that are degenerate with them. Those within 0.3 eV can differ, since a flatter band nearby can outweigh that state.", "The rest of the states lies in shells that aren't named, such as most elements' outer s, or in no orbital, as between the atoms. Most metals' empty p shells aren't projected on, so their neighbours' counts and shares take in part of that weight.", "The empty d shell of Cs isn't projected on, so the other atoms' shares take in part of that weight.", "These states are calculated without spin–orbit coupling, which would split Cs 5p, Sb 5p and Te 5p.", "The remaining notes are on the crystal's structure and ground state.", "Without spin–orbit coupling, a narrow gap in r²SCAN+rVV10 of a compound of Sb, Te, Hg or Tl can be too wide as well as too narrow."], "structure": {"cell": {"a": 9.611, "b": 4.256, "c": 12.07, "beta": 112.88}, "sites": [["Cs", "2e", 0.05, 0.25, 0.2839], ["Ge", "2e", 0.433, 0.25, 0.5488], ["Sb", "2e", 0.5259, 0.25, 0.156], ["Te", "2e", 0.291, 0.25, 0.9079], ["Te", "2e", 0.6507, 0.25, 0.7706], ["Te", "2e", 0.7489, 0.25, 0.4255]], "relaxed_in": "r²SCAN+rVV10", "starting_structure": "a calculated one from the Alexandria database"}, "values": {"filled_shells": {"Cs 5p": {"electrons_per_atom": 6.0, "centre_eV": -9.17, "lower_mark_eV": -9.5, "upper_mark_eV": -8.9}, "Ge 4s": {"electrons_per_atom": 1.7, "centre_eV": -7.58, "lower_mark_eV": -11.7, "upper_mark_eV": -1.6}, "Ge 4p": {"electrons_per_atom": 2.3, "centre_eV": null, "lower_mark_eV": null, "upper_mark_eV": -1.2}, "Sb 5s": {"electrons_per_atom": 2.0, "centre_eV": -8.52, "lower_mark_eV": -12.3, "upper_mark_eV": -0.9}, "Sb 5p": {"electrons_per_atom": 2.6, "centre_eV": null, "lower_mark_eV": null, "upper_mark_eV": -2.2}, "Te 5s": {"electrons_per_atom": 1.8, "centre_eV": -10.88, "lower_mark_eV": -12.3, "upper_mark_eV": -7.2}, "Te 5p": {"electrons_per_atom": 4.5, "centre_eV": -2.27, "lower_mark_eV": -5.4, "upper_mark_eV": -0.7}}, "shares_within_0.3_eV_of_the_valence_band_top_percent": {"Te 5p": 75, "Sb 5s": 11, "Ge 4s": 6, "Ge 4p": 3, "Sb 5p": 1, "the rest": 3}, "shares_within_0.3_eV_of_the_conduction_band_bottom_percent": {"Ge 4p": 35, "Te 5p": 29, "Sb 5p": 13, "Ge 4s": 9, "Te 5s": 6, "Sb 5s": 1, "the rest": 7}, "shares_of_the_highest_filled_state_percent": {"Te 5p": 78, "Sb 5s": 10, "Ge 4s": 7, "Ge 4p": 1, "Sb 5p": 1, "the rest": 2}, "shares_of_the_lowest_empty_state_percent": {"Ge 4p": 43, "Te 5p": 18, "Te 5s": 10, "Ge 4s": 9, "Sb 5p": 9, "Sb 5s": 1, "the rest": 11}}, "ground_state": {"method": "r²SCAN+rVV10", "program": "our DFT code", "energy_above_hull_meV_per_atom": 18, "magnetic_order": "none"}, "notes_on_the_results": {"notes": ["Part of Ge 4p lies far down, among the s bands, which pull its lower mark down to −10.3 eV, and can pull its centre too, which comes out at −3.55 eV, so neither is given as a value.", "Part of Sb 5p lies far down, among the s bands, which pull its lower mark down to −9.6 eV, and can pull its centre too, which comes out at −4.02 eV, so neither is given as a value.", "The highest energy at which Cs 5p holds most of the states is −8.91 eV, with no empty range between that and the next filled states."]}, "run_times": {"this_property": ["Our DFT code, r²SCAN+rVV10 single point with density of states (12 atoms, 84 k-points, 455-point k-mesh for the density of states): 73 s on 16 vCPUs (Intel Xeon)."]}}